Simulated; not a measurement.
{"formula": "Cs3MnBr5", "space_group": "I4/mcm", "property": "electric field gradients and quadrupole couplings", "method": {"name": "r²SCAN+U+rVV10 (U = 1.7 eV on Mn)", "program": "dft", "known_error": "In our tests on 74 crystals, none a known magnet or with a U, 83 quadrupole couplings lay typically 10% from the measured ones, but small ones can be far off, and in four salts with nearly degenerate d orbitals Fe's Mössbauer splittings were mostly 1.6 to 3 times too large."}, "notes": ["The gradients are for atoms at rest. Vzz is the tensor's principal value of largest size. A coupling is the size of eQVzz/h, for the isotope's tabulated quadrupole moment Q (Stone, IAEA, INDC(NDS)-0833, 2021). A site's number counts its element's sites in the structure's order.", "The gradients are those of the magnetic state, whose order, uneven filling of the orbitals or slight distortion can give a site a gradient or an asymmetry that the structure's symmetry forbids. Where it makes a site's atoms differ, the largest is given. An NQR line leaves out the hyperfine field of that order, which would split it.", "The remaining notes are on the crystal's structure and ground state.", "In our tests on five chlorides and bromides, the gap in r²SCAN with a U was up to 1.5 eV too narrow.", "r²SCAN+U+rVV10 can choose the wrong magnetic order, or give one to a crystal that really has none."], "caution": "The crystal's structure or ground state is in some doubt; see the notes after the results.", "values": {"sites": {"Cs1": {"Vzz_1e21_V_per_m2": -2.32, "asymmetry": 0.0, "isotope": "133Cs", "quadrupole_coupling_size_MHz": 0.193, "highest_NQR_line_MHz": 0.041}, "Cs2": {"Vzz_1e21_V_per_m2": -6.56, "asymmetry": 0.22, "isotope": "133Cs", "quadrupole_coupling_size_MHz": 0.544, "highest_NQR_line_MHz": 0.116}, "Mn": {"Vzz_1e21_V_per_m2": -0.68, "asymmetry": 0.0, "isotope": "55Mn", "quadrupole_coupling_size_MHz": 5.41, "highest_NQR_line_MHz": 1.62}, "Br1": {"Vzz_1e21_V_per_m2": 1.36, "asymmetry": 0.0, "Vzz_axis": "along c (towards a neighbouring Cs)", "isotope": "79Br", "quadrupole_coupling_size_MHz": 10.1, "highest_NQR_line_MHz": 5.06}, "Br2": {"Vzz_1e21_V_per_m2": 13.8, "asymmetry": 0.05, "Vzz_axis": "towards a neighbouring Mn", "isotope": "79Br", "quadrupole_coupling_size_MHz": 103, "highest_NQR_line_MHz": 51.4}}}, "structure": {"cell": {"a": 9.447, "c": 15.492}, "sites": [["Cs", "4a", 0, 0, 0.25], ["Cs", "8h", 0.1553, 0.6553, 0], ["Mn", "4b", 0, 0.5, 0.25], ["Br", "4c", 0, 0, 0], ["Br", "16l", 0.15, 0.65, 0.3462]], "relaxed_in": "r²SCAN+U+rVV10 (U = 1.7 eV on Mn)", "starting_structure": "a calculated one from the Materials Project"}, "ground_state": {"method": "r²SCAN+U+rVV10", "program": "dft", "energy_above_hull_meV_per_atom": 13, "magnetic_order": "ferromagnetic", "kind_of_order_is_decided_in_this_method": false}, "notes_on_the_results": {"notes": ["By Löwdin's projections, Br1's p orbital along the axis of Vzz holds 1.84 electrons, and the two across it 1.82 each on average; Br2's p orbital along the axis of Vzz holds 1.77 electrons, and the two across it 1.86 each on average. These counts move charge from anions to cations, so they compare only between sites with like neighbours, and to about 0.03 electron. In our tests an imbalance of under 0.2 electron followed the gradient poorly.", "The remaining notes are on the crystal's structure and ground state.", "The magnetic order is undecided, since the lowest states are too close to rank with confidence.", "The gap depends on the order: in r²SCAN+U+rVV10 and on the same k-points, another state, with opposed spins and no net moment, has a gap that is 0.19 eV wider."]}, "run_times": {"this_property": ["r²SCAN+U+rVV10 single point with electric field gradients (18 atoms, 75 k-points, spin-polarised): 29 s on 16 vCPUs (AMD EPYC).", "r²SCAN+U+rVV10 single point (18 atoms, 75 k-points, spin-polarised): 41 s on 16 vCPUs (AMD EPYC).", "Together these used 19 vCPU-minutes."]}}